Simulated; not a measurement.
{"material": "amorphous SiO₂/largely crystalline HfO₂ with an oxide layer of 50% B and 50% Sc, at 10.9×10¹⁴ cations/cm²", "family": "thinner and thicker dipole layers between amorphous silica and largely crystalline hafnia", "design": {"dopant": "Sc", "codopant": "B", "share": 50, "cations": 12}, "added_cations_1e14_per_cm2": {"B": 5.44, "Sc": 5.44}, "method": "Learned potentials made this structure. NEP89 quenched the two films, and PET-MAD relaxed them, and then, with every mass set to 25 u, melted the middle of the stack at 5000 K, held it at 3200 K for 4.5 ps, cooled it to 1400 K in 9 ps and then to 100 K, and relaxed it. r²SCAN at 500 eV (PAW, Γ point, dipole correction) then relaxed it for up to 12 steps, towards 0.12 eV/Å. Atoms tagged 0 stayed where the potentials put them, and those tagged 2 moved as one body. The undoped stacks' and crystalline oxides' values were calculated beforehand in the DFT code, with the same PAW files. A threshold shift is the vacuum step of a blank, which is the same stack with a layer of HfO₂, less this stack's. The blank's layer has as many cations as this one. What HSE06 adds to the blank is taken from a blank with eight. No cell was tested for whether bonds still join the silica to the hafnia.", "check_against_measurements": "At this dose the method failed its check. With La, Al and Y, mean shifts from the blank were 0.37 V off, where predicting no shift gives 0.29, though the three came out in the measured order. From the stack with no layer, which wasn't the check's zero, they were 0.20 V off. The measured values were interpolated or scaled from other doses, and the other elements and quantities are unchecked at this one. No measured shift was compared for B. Measured with Sc alone, in other stacks: −0.05 V for a whole film of its oxide, with fixed charge taken out (Adachi et al., ECS Transactions 11(4), 157, 2007).", "limits": "There is no silicon channel, gate metal or fixed charge, and the layer was put at the interface by hand. The potentials have no explicit long-range electrostatics. PET-MAD's energies favour large dipoles more than r²SCAN's do, so it probably exaggerates differences between layers. The slab's free faces can set its gap. The melt's height is fixed by an assumed volume for each oxide, which the added thickness mostly repeats.", "note": "This is one small glass. Its step scatters from glass to glass by 0.6 to 1.2 V, depending on the layer, so only the mean of many is a prediction. A state's shares are as the DFT code divides it among the atoms, and another division would give other shares.", "zero_of_the_shifts": "The blank only adds HfO₂ to HfO₂, which should shift nothing, yet its vacuum step lies 0.41 ± 0.05 V from that of the stack with no layer, for an unknown cause. So the zero of these shifts is unsure by about that much, and those from the blank were mostly more negative than the measured ones. This layer's mean shift is negative from the blank and positive from the stack with no layer, so the calculation doesn't show which way it moves a threshold.", "threshold_shift_of_all_cells_V": {"mean": -0.246, "standard_error": 0.081, "cells": 127, "mean_from_the_stack_with_no_layer": 0.161}, "r2SCAN": {"vacuum_step_hafnia_less_silica_eV": -1.159, "slab_gap_eV": 4.484, "highest_filled_state_shares": {"O": 0.95, "Si": 0.0, "Hf": 0.05, "B": 0.0, "Sc": 0.0}, "lowest_empty_state_shares": {"O": 0.25, "Si": 0.01, "Hf": 0.04, "B": 0.02, "Sc": 0.67}, "threshold_shift_V": 0.075, "largest_force_left_eV_per_angstrom": 0.056, "dopants": {"B": {"effective_coordination_number": 2.91, "oxygen_bond_angstrom": 1.369, "share_of_its_oxygens_on_Si": 0.0, "share_of_its_oxygens_on_Hf": 0.53}, "Sc": {"effective_coordination_number": 4.76, "oxygen_bond_angstrom": 2.07, "share_of_its_oxygens_on_Si": 0.23, "share_of_its_oxygens_on_Hf": 0.46}}, "Si_O_Si_bridges": 46, "oxygens_on_one_Si": 4, "O_O_bonds": 0}, "structure_from_the_learned_potentials": {"cell_angstrom": [10.5, 10.5, 30.0], "elements": "O O O Si O O Si O O Si Si Si O O Si Si O Si O Si O Si Si Si O O Si O Si O O O Si Si O O Si O O Si O O Si O O O O O O O O O O Si O Si Si O O Si O O O O O O O O Si O O O O O O O Hf Hf Hf Hf Hf Hf O Hf O Hf O O O O Hf O Hf O O O Hf O O Hf O O O O O O Hf Hf O O O O Hf Hf O O O O O O O O O O Hf O O O O O Hf Hf Hf Hf O Hf O Hf O O O O O Hf B B O Sc O O Sc B O O O Sc O O O O O O Sc B B O B O O O Sc O Sc O", "tags": "100100001000001110111101111100100010100001000010111100110001100001110101211222212111111212221122221122111111212121212111212221212211222212121221111111111111111111111111111111", "positions_angstrom": [[0.408, 9.622, 13.843], [1.394, 6.51, 7.601], [8.62, 4.161, 5.344], [0.702, 6.428, 11.091], [8.257, 10.079, 8.883], [5.277, 7.773, 5.815], [3.845, 8.242, 6.383], [9.301, 0.424, 6.782], [4.872, 8.319, 10.378], [4.896, 7.31, 9.094], [1.675, 0.043, 8.969], [8.517, 4.153, 8.471], [9.757, 8.275, 7.515], [2.667, 0.768, 7.932], [8.484, 9.873, 10.474], [6.357, 1.392, 11.171], [5.089, 0.365, 11.066], [6.628, 7.547, 6.669], [4.469, 5.87, 9.768], [3.581, 1.03, 10.999], [3.864, 2.225, 9.929], [7.604, 7.791, 12.196], [4.367, 3.67, 6.386], [4.698, 8.232, 12.026], [9.982, 9.809, 11.149], [10.165, 5.348, 11.673], [8.604, 4.965, 11.509], [0.804, 7.688, 12.101], [2.022, 5.938, 6.218], [6.277, 7.185, 8.236], [7.836, 8.412, 10.719], [3.202, 4.806, 6.252], [3.911, 0.792, 6.921], [8.727, 9.536, 7.433], [6.454, 2.346, 9.845], [3.847, 7.892, 7.987], [10.364, 8.935, 12.508], [3.892, 2.138, 5.963], [4.679, 3.568, 7.976], [0.535, 7.675, 8.321], [0.061, 2.708, 6.512], [8.23, 3.734, 12.442], [7.195, 4.681, 6.014], [7.486, 8.92, 6.601], [1.434, 8.998, 8.565], [0.747, 5.16, 5.501], [7.095, 2.428, 15.335], [3.81, 9.864, 6.141], [0.082, 7.02, 9.718], [7.712, 0.551, 11.31], [6.183, 8.307, 12.72], [3.329, 1.738, 12.463], [7.202, 4.192, 7.552], [10.064, 4.243, 6.163], [7.66, 6.188, 12.078], [3.714, 5.594, 11.201], [5.148, 2.332, 8.904], [7.341, 6.294, 5.953], [0.371, 0.977, 8.768], [4.369, 2.918, 12.876], [2.351, 0.134, 10.459], [2.702, 7.331, 5.629], [9.688, 4.899, 7.614], [8.979, 2.593, 8.588], [5.714, 4.137, 5.536], [2.126, 5.707, 10.912], [4.089, 4.192, 11.915], [8.287, 4.782, 9.925], [9.943, 1.676, 7.636], [4.178, 6.7, 12.273], [5.21, 1.019, 7.917], [3.696, 9.186, 12.83], [9.966, 0.817, 24.656], [1.635, 9.665, 18.888], [9.994, 1.789, 20.342], [1.217, 3.21, 22.641], [2.969, 4.627, 23.122], [1.217, 1.964, 24.228], [8.222, 7.209, 24.232], [9.907, 5.545, 19.236], [6.469, 4.628, 23.121], [8.245, 2.938, 20.436], [4.576, 4.902, 19.238], [8.116, 8.584, 20.434], [7.052, 5.298, 15.074], [3.12, 0.796, 18.254], [8.431, 6.714, 19.912], [8.228, 8.458, 22.649], [0.793, 2.549, 15.05], [1.218, 5.738, 22.841], [9.97, 9.873, 23.134], [1.22, 8.459, 22.648], [1.483, 3.275, 16.813], [6.031, 7.408, 19.772], [9.973, 8.505, 24.611], [2.968, 8.507, 24.604], [8.218, 1.962, 24.226], [2.966, 3.26, 24.597], [4.741, 3.314, 14.387], [6.587, 5.58, 19.148], [9.967, 3.258, 24.602], [4.717, 0.489, 22.838], [9.967, 9.325, 20.926], [8.04, 9.768, 18.86], [6.466, 9.737, 20.984], [3.205, 7.322, 20.479], [4.673, 8.696, 20.533], [2.73, 5.749, 19.436], [4.72, 5.742, 22.833], [9.919, 2.461, 16.883], [6.466, 3.258, 24.592], [2.812, 4.356, 20.991], [2.966, 9.875, 23.131], [6.435, 0.611, 19.086], [2.973, 6.064, 24.65], [6.513, 4.46, 20.902], [8.22, 0.485, 22.842], [2.086, 5.103, 16.179], [1.29, 1.787, 18.425], [6.408, 1.906, 20.691], [2.968, 0.819, 24.653], [4.604, 10.022, 19.025], [1.216, 0.487, 22.844], [4.715, 3.215, 22.638], [6.468, 9.876, 23.13], [8.014, 1.799, 18.697], [6.47, 6.065, 24.649], [2.467, 6.865, 17.72], [8.224, 3.21, 22.64], [8.221, 5.738, 22.838], [1.221, 2.863, 20.394], [4.691, 3.15, 20.438], [4.716, 1.965, 24.222], [4.721, 7.211, 24.228], [9.969, 6.063, 24.654], [9.97, 4.625, 23.126], [10.012, 4.309, 20.951], [1.22, 7.21, 24.233], [3.039, 1.91, 20.243], [6.471, 8.507, 24.602], [2.961, 9.738, 21.126], [4.719, 8.464, 22.646], [6.466, 0.818, 24.651], [1.366, 8.606, 20.565], [6.845, 5.38, 16.379], [6.025, 10.297, 15.848], [5.196, 9.406, 15.346], [9.785, 0.862, 18.369], [8.744, 7.8, 15.782], [8.847, 8.43, 13.073], [3.326, 9.139, 14.791], [10.132, 2.128, 15.568], [4.998, 2.184, 18.608], [5.787, 0.662, 16.89], [10.227, 9.965, 16.847], [9.316, 9.524, 15.125], [7.336, 0.023, 15.243], [8.267, 4.339, 18.965], [3.241, 2.359, 16.801], [5.919, 2.359, 12.433], [6.048, 4.572, 17.158], [2.266, 7.506, 15.529], [5.243, 2.72, 16.552], [7.832, 1.324, 15.192], [8.754, 6.93, 16.771], [2.703, 10.119, 16.538], [2.3, 6.425, 16.406], [1.195, 4.325, 18.797], [9.186, 1.326, 14.889], [0.841, 6.763, 19.955], [6.886, 3.803, 13.847], [9.874, 6.53, 17.441], [1.35, 8.801, 17.125], [7.494, 6.341, 17.201]]}, "structure_after_r2SCAN": {"cell_angstrom": [10.5, 10.5, 30.0], "elements": "O O O Si O O Si O O Si Si Si O O Si Si O Si O Si O Si Si Si O O Si O Si O O O Si Si O O Si O O Si O O Si O O O O O O O O O O Si O Si Si O O Si O O O O O O O O Si O O O O O O O Hf Hf Hf Hf Hf Hf O Hf O Hf O O O O Hf O Hf O O O Hf O O Hf O O O O O O Hf Hf O O O O Hf Hf O O O O O O O O O O Hf O O O O O Hf Hf Hf Hf O Hf O Hf O O O O O Hf B B O Sc O O Sc B O O O Sc O O O O O O Sc B B O B O O O Sc O Sc O", "tags": "100100001000001110111101111100100010100001000010111100110001100001110101211222212111111212221122221122111111212121212111212221212211222212121221111111111111111111111111111111", "positions_angstrom": [[0.363, 9.683, 13.754], [1.394, 6.51, 7.601], [8.62, 4.161, 5.344], [0.708, 6.423, 11.085], [8.257, 10.079, 8.883], [5.277, 7.773, 5.815], [3.845, 8.242, 6.383], [9.301, 0.424, 6.782], [4.892, 8.324, 10.36], [4.896, 7.31, 9.094], [1.675, 0.043, 8.969], [8.517, 4.153, 8.471], [9.757, 8.275, 7.515], [2.667, 0.768, 7.932], [8.458, 9.848, 10.461], [6.358, 1.384, 11.166], [5.091, 0.364, 11.05], [6.628, 7.547, 6.669], [4.458, 5.877, 9.746], [3.579, 1.018, 10.99], [3.862, 2.213, 9.921], [7.586, 7.759, 12.154], [4.367, 3.67, 6.386], [4.698, 8.23, 11.994], [9.975, 9.771, 11.076], [10.157, 5.37, 11.686], [8.614, 4.954, 11.491], [0.843, 7.695, 12.076], [2.022, 5.938, 6.218], [6.277, 7.185, 8.236], [7.799, 8.385, 10.679], [3.202, 4.806, 6.252], [3.911, 0.792, 6.921], [8.727, 9.536, 7.433], [6.455, 2.347, 9.847], [3.847, 7.892, 7.987], [10.372, 8.928, 12.44], [3.892, 2.138, 5.963], [4.679, 3.568, 7.976], [0.535, 7.675, 8.321], [0.061, 2.708, 6.512], [8.234, 3.706, 12.398], [7.195, 4.681, 6.014], [7.486, 8.92, 6.601], [1.434, 8.998, 8.565], [0.747, 5.16, 5.501], [7.012, 2.576, 15.235], [3.81, 9.864, 6.141], [0.085, 7.008, 9.712], [7.7, 0.523, 11.319], [6.176, 8.278, 12.704], [3.316, 1.746, 12.443], [7.202, 4.192, 7.552], [10.064, 4.243, 6.163], [7.628, 6.152, 12.052], [3.705, 5.599, 11.171], [5.148, 2.332, 8.904], [7.341, 6.294, 5.953], [0.371, 0.977, 8.768], [4.351, 2.935, 12.817], [2.344, 0.129, 10.457], [2.702, 7.331, 5.629], [9.688, 4.899, 7.614], [8.979, 2.593, 8.588], [5.714, 4.137, 5.536], [2.116, 5.676, 10.9], [4.138, 4.194, 11.832], [8.294, 4.796, 9.912], [9.943, 1.676, 7.636], [4.155, 6.708, 12.246], [5.21, 1.019, 7.917], [3.684, 9.224, 12.717], [9.794, 0.897, 24.401], [1.471, 9.718, 18.62], [9.825, 1.897, 20.084], [1.044, 3.29, 22.385], [2.797, 4.707, 22.866], [1.044, 2.045, 23.973], [8.05, 7.289, 23.976], [9.748, 5.653, 19.004], [6.296, 4.708, 22.866], [8.077, 3.046, 20.19], [4.42, 5.012, 19.008], [7.947, 8.688, 20.185], [7.027, 5.459, 14.895], [2.936, 0.864, 18.008], [8.277, 6.807, 19.71], [8.056, 8.539, 22.393], [0.657, 2.664, 14.781], [1.046, 5.818, 22.586], [9.797, 9.954, 22.879], [1.048, 8.539, 22.393], [1.345, 3.359, 16.564], [5.886, 7.545, 19.496], [9.8, 8.586, 24.355], [2.796, 8.588, 24.349], [8.045, 2.042, 23.971], [2.794, 3.34, 24.341], [4.68, 3.411, 14.308], [6.432, 5.705, 18.918], [9.795, 3.338, 24.346], [4.545, 0.569, 22.582], [9.8, 9.42, 20.671], [7.884, 9.878, 18.616], [6.299, 9.841, 20.733], [3.05, 7.428, 20.2], [4.503, 8.802, 20.28], [2.569, 5.84, 19.194], [4.547, 5.822, 22.578], [9.773, 2.594, 16.621], [6.293, 3.339, 24.337], [2.637, 4.442, 20.737], [2.794, 9.956, 22.875], [6.278, 0.717, 18.863], [2.8, 6.145, 24.394], [6.355, 4.559, 20.652], [8.048, 0.566, 22.587], [1.945, 5.175, 15.928], [1.117, 1.863, 18.181], [6.252, 2.003, 20.47], [2.795, 0.899, 24.397], [4.441, 10.146, 18.791], [1.043, 0.567, 22.588], [4.543, 3.295, 22.382], [6.295, 9.956, 22.874], [7.842, 1.915, 18.446], [6.297, 6.145, 24.393], [2.308, 6.937, 17.479], [8.051, 3.29, 22.385], [8.048, 5.818, 22.582], [1.06, 2.955, 20.139], [4.53, 3.258, 20.194], [4.544, 2.045, 23.967], [4.548, 7.292, 23.972], [9.796, 6.144, 24.398], [9.797, 4.705, 22.87], [9.851, 4.404, 20.7], [1.047, 7.29, 23.977], [2.88, 2.012, 19.981], [6.298, 8.587, 24.346], [2.785, 9.834, 20.865], [4.546, 8.544, 22.39], [6.293, 0.899, 24.395], [1.197, 8.689, 20.314], [6.768, 5.546, 16.19], [5.896, 10.387, 15.67], [5.119, 9.417, 15.234], [9.612, 0.978, 18.125], [8.594, 7.98, 15.609], [8.858, 8.398, 12.982], [3.246, 9.182, 14.661], [9.993, 2.257, 15.307], [4.881, 2.321, 18.389], [5.612, 0.778, 16.67], [10.077, 10.108, 16.624], [9.169, 9.683, 14.917], [7.185, 0.161, 15.045], [8.113, 4.449, 18.721], [3.099, 2.441, 16.592], [5.906, 2.352, 12.426], [5.918, 4.763, 16.935], [2.134, 7.568, 15.286], [5.126, 2.855, 16.393], [7.701, 1.456, 15.013], [8.651, 7.117, 16.596], [2.545, 10.18, 16.312], [2.153, 6.495, 16.167], [1.027, 4.416, 18.539], [9.039, 1.447, 14.643], [0.688, 6.83, 19.758], [6.833, 3.936, 13.729], [9.799, 6.77, 17.254], [1.146, 8.858, 16.872], [7.421, 6.483, 17.029]]}, "run_times": ["melt and quench of 2 cells with the learned potential PET-MAD, 64 runs (174 atoms): 3,039 to 5,379 s each on 4 vCPUs (AMD EPYC).", "r²SCAN relaxation, 127 runs (174 atoms): 98 to 826 s each on 16 vCPUs (AMD EPYC, Intel Xeon).", "HSE06 single point, 4 runs (174 atoms): 584 to 919 s each on 16 vCPUs (AMD EPYC, Intel Xeon)."]}